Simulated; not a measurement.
{"formula": "Na2Ni3Cl8", "space_group": "R-3m", "property": "magnetic ground state among collinear orders", "method": {"name": "r²SCAN+U (U = 2.4 eV on Ni)", "program": "dft", "known_error": "On oxides and halides with a U in our tests, it told rightly whether a magnet has a net moment or is an antiferromagnet in 158 of 184, missed measured ordered moments by 0.3 μB on average, and gave an order to 10 of 11 that really have none. Its competing phases and elements may have used any of our builds. Put on one zero, their energies agreed within 0.13 meV per atom in nine of ten, but about one magnetic run in fifty ended in another state."}, "notes": ["The moments are spins alone, and a site's is that within a sphere whose radius is about 0.4 of its atom's shortest bond.", "A label such as Cl1 counts that element's sites, in the structure's order.", "In our tests on five chlorides and bromides, the gap in r²SCAN with a U was up to 1.5 eV too narrow."], "caution": "Some of these results are doubtful; see the notes after them.", "structure": {"cell": {"a": 7.116, "c": 19.34}, "sites": [["Na", "6c", 0, 0, 0.3402], ["Ni", "9d", 0.5, 0, 0.5], ["Cl", "6c", 0, 0, 0.0981], ["Cl", "18h", 0.1587, 0.8413, 0.2362]], "relaxed_in": "r²SCAN+U (U = 2.4 eV on Ni)", "starting_structure": "a calculated one, made by putting other elements into a structure from the Materials Project or the Crystallography Open Database and relaxing it with the learned potential PET-OMat"}, "values": {"magnetic_order": "antiferromagnetic", "kind_of_order_is_decided_in_this_method": false, "net_moment_μB_per_formula_unit": 0.0, "site_moments_μB": {"Ni": [1.69, -1.69], "Cl1": [0.13, -0.13], "Cl2": [0.08, -0.08]}, "list_of_orders": [{"order": "the ground state's order (spins opposed in none of the Ni–Ni pairs at 3.56 Å and all at 6.77 Å)", "energy_meV_per_magnetic_atom": -0.3}, {"order": "parallel spins", "energy_meV_per_magnetic_atom": 0}, {"order": "spins opposed in 1/3 of the Ni–Ni pairs at 3.56 Å and 5/6 at 6.77 Å", "energy_meV_per_magnetic_atom": 1.9}, {"order": "spins opposed in 1/3 of the Ni–Ni pairs at 3.56 Å and 2/3 at 6.77 Å", "energy_meV_per_magnetic_atom": 2.0}]}, "ground_state": {"method": "r²SCAN+U", "program": "dft", "energy_above_hull_meV_per_atom": 20}, "notes_on_the_results": {"notes": ["By their coarse meshes of k-points, the list's energies can be several meV off.", "The magnetic order is undecided, since the lowest states are too close to rank with confidence. One of them has a net moment of 6.0 μB per formula unit, and the values are for another. Spins are parallel out to 6.16 Å, and opposed in all of the Ni–Ni pairs at 6.77 Å and in none at 7.12 Å. The spins form alternating (001) layers, 6.4 Å apart.", "This is the lowest state found from nine collinear starts. The list's distances and energies, per Ni, are from rougher runs with fewer k-points, on the structure relaxed from parallel spins. With the full k-points, and relaxed only where that promised a gain, this state lies 0.3 meV per Ni below parallel spins. Relaxing this order promised next to no gain, so its structure is the one to which the parallel start relaxed. The gap depends on the order: in r²SCAN+U and on the same k-points, another state, with a net moment of 6.0 μB per formula unit, has a gap that is 0.08 eV narrower. The list leaves out further states, from +6.0 up."]}}